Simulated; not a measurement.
{"formula": "TiSi2", "space_group": "Fddd", "property": "dilute substitutional solute", "of": {"solute": "Zr"}, "method": {"name": "r²SCAN supercell, relaxed in a fixed cell and corrected for its strain", "program": "dft", "known_error": "In pure non-magnetic metals, plain r²SCAN missed 22 measured heats of solution by 0.13 eV on average and up to 0.5, 32 changes of volume by 0.6 Å³ and up to 3.8, with transition metals' the worst, and 18 bindings with a vacancy by 0.07 eV and up to 0.2, and all three heats at saturation were 0.3 to 0.7 eV too high; no compound was checked."}, "notes": ["One atom of Zr took the place of one of Ti or Si in a supercell of 48 atoms that repeats every 9.5 Å, and the atoms were relaxed in the fixed cell. Each of two unlike sites was calculated.", "No site between the atoms was calculated. Each relaxation kept its starting symmetry, so a lower form with less would have been missed. Zero-point motion and the entropy of vibrations are left out.", "The remaining notes are on the crystal's structure and ground state.", "A real form can lie above another if it is made at high pressure or temperature. DFT can also misrank two forms, as r²SCAN puts rutile above anatase, and hcp Co above bcc."], "values": {"replaces": "Ti", "heat_of_solution_from_its_element_eV": -1.22, "chemical_potential_of_the_replaced_atom_for_that_heat_from_its_element_eV": -1.59, "heat_of_solution_at_saturation_eV": 0.75, "change_of_volume_Å3_per_solute_atom": 8.2}, "structure": {"origin_choice": 2, "cell": {"a": 4.777, "b": 8.229, "c": 8.523}, "sites": [["Ti", "8a", 0.125, 0.125, 0.125], ["Si", "16f", 0.125, 0.4624, 0.125]], "relaxed_in": "r²SCAN", "starting_structure": "a measured one from the Crystallography Open Database"}, "ground_state": {"method": "r²SCAN", "program": "dft", "energy_above_hull_meV_per_atom": 23, "magnetic_order": "none"}, "notes_on_the_results": {"notes": ["Its heat of solution on Ti is −1.22 eV, counted from ω-Zr (space group P6/mmm, lower in r²SCAN than its usual form), so dissolving it gives off heat. That is for the growth of the host that favours the solute most, with a chemical potential, counted from the element at 0 K, of −1.59 eV for Ti, in equilibrium with elemental Si. It would be 1.51 eV on Si, in the growth that favours each. At saturation the heat on Ti is 0.75 eV, with chemical potentials, counted from the elements at 0 K, of −1.97 eV for Zr and −1.59 eV for Ti, in equilibrium with solid ZrSi₂ from the Materials Project. The higher that is, the less dissolves.", "Relaxing moves the nearest atoms: 10 Si by 0.06 Å outwards on average. By the cell's stress and the host's bulk modulus, each atom of Zr would swell the crystal by 8.2 Å³, or 59% of a mean atom's volume. For the fixed cell's strain, 0.03 eV has been taken off its energy there. The Zr has next to no moment.", "The remaining notes are on the crystal's structure and ground state.", "The crystal lies 23 meV per atom above another structure of this formula, one from the Materials Project in space group Cmcm."]}, "run_times": {"this_property": ["Choice of a supercell: 3 s on 16 vCPUs (Intel Xeon).", "r²SCAN single point, 3 runs (6 atoms, 12×12×12 k-mesh): 8 to 13 s each on 4 vCPUs, summing to 33 s.", "r²SCAN single point, 4 runs (48 atoms): from 28 s (3×3×3 k-mesh, spin-polarised) to 86 s (6×6×6 k-mesh) on 16 vCPUs (AMD EPYC), summing to 3.7 min.", "r²SCAN relaxation in a fixed cell, 4 runs (48 atoms, 3×3×3 k-mesh): from 13 s (4 steps) to 31 s (5 steps) on 16 vCPUs (AMD EPYC), summing to 88 s.", "Together these used 85 vCPU-minutes.", "Its runs, timed or not, include those on the perfect crystal, but not any shared ones behind its elements' energies and its competing phases."]}}